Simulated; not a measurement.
{"formula": "ZrN", "space_group": "Fm-3m", "property": "Raman spectrum", "method": {"name": "harmonic modes at Γ, from force constants by perturbation theory in r²SCAN", "program": "The DFT code, with our own scripts for the modes and their symmetries", "known_error": "In our tests on 8 metals, half of 23 measured Raman lines were met within 2.1%, but three were 13 to 15% off."}, "notes": ["The k-points can move a metal's low modes far: in our tests a denser mesh raised one by half in one metal, and made a large imaginary one real in another."], "caution": "The crystal's structure or ground state is in some doubt; see the notes after the results.", "structure": {"cell": {"a": 4.586}, "sites": [["Zr", "4a", 0, 0, 0], ["N", "4b", 0.5, 0.5, 0.5]], "relaxed_in": "r²SCAN", "starting_structure": "a measured one from the Crystallography Open Database"}, "values": {"lines_allowed_by_symmetry": 0, "strongest_line_cm-1": null, "strongest_line_percent_of_area": null, "strongest_line_efficiency_1e-9_per_cm_per_sr": 0, "total_efficiency_1e-9_per_cm_per_sr": 0, "lines": [], "optical_modes_by_where_symmetry_allows_them": {"infrared": "T1u"}}, "ground_state": {"method": "r²SCAN", "program": "dft", "energy_above_hull_meV_per_atom": 0, "magnetic_order": "none"}, "notes_on_the_results": {"notes": ["There is no first-order Raman line. Weaker scattering by pairs of phonons isn't calculated.", "A separate calculation of its harmonic spectrum, by frozen waves, found no imaginary mode at its own wavevectors.", "The remaining notes are on the crystal's structure and ground state.", "Learned potentials relaxed some other structures of this formula and put them higher, and DFT didn't calculate them, so one may still be lower."]}, "run_times": {"this_property": ["r²SCAN DFPT Γ-point phonons with their ground state (2 atoms, 20×20×20 k-mesh): 14 s on 16 vCPUs (Intel Xeon)."]}}